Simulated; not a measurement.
{"film": "Al3Sc", "face": "Al₃Sc(111)", "precursor": "Sc(MeCp)3", "co_reactants": ["Al(CH3CH(CH2)CH3)3"], "abbreviations": {"CH3CH(CH2)CH3": "isobutyl, C4H9", "MeCpH": "1-methylcyclopentadiene, C6H8", "MeCp": "methylcyclopentadienyl, C6H7"}, "about": "A calculated cycle of thermal atomic layer deposition (ALD), in growth on one face of the film itself, so it says nothing of nucleation on another material. Its values are calculated, and use a measurement only where they say so. The precursor and the process may never have been tried, and volatility wasn't calculated. * marks an adsorbed species, (g) a gas and (s) a solid. Formulas show which atoms are joined, and no multiple bonds.", "caveat": "In rev-vdW-DF2's tests of this slab with Cl, CO and an adatom, a finer k-mesh than the energies' moved an energy of adsorption by up to 0.03 eV (2.3%), a wider cell (where the site was the same) by 0.04 eV (2.8%), and more held layers by 0.11 eV (7.6%), where the percentages are of those energies' mean size.", "series": ["Thermal ALD on Al₃Sc(111) with Al(CH3CH(CH2)CH3)3, in which the metal's precursor changes", "Thermal ALD on Al₃Sc(111) from Sc(MeCp)3, in which the co-reactant changes", "Thermal ALD from Sc(MeCp)3 and Al(CH3CH(CH2)CH3)3, in which the film or its face changes"], "conditions": "Sc(MeCp)3 at 10 Pa for 2 s, then Al(CH3CH(CH2)CH3)3 at 100 Pa for 10 s, each followed by 5 s in vacuum.", "method": {"slab": "The slab was cut from the crystal at rev-vdW-DF2's lattice (a = 4.094 Å), and is 7.3 Å thick, with its lowest 50% of atoms held and Al and Sc outermost. In rev-vdW-DF2 it had the lowest surface energy of 9 endings of 5 low-index faces that aren't polar, each in its smallest cell, at chemical potentials midway between those of the film's equilibria with its two neighbouring solids.", "dft": "Plane-wave PAW DFT in our DFT code. Each adsorbed fragment and each step was calculated alone on a slab about 11 to 14 Å wide. Learned potentials proposed poses and paths, and rev-vdW-DF2 gave the structures and the adsorbates' harmonic vibrations. r²SCAN+rVV10, optB88-vdW and RPBE are single points on those. optB88-vdW is close kin to rev-vdW-DF2, so their agreement shows little. RPBE has no dispersion, and can leave a molecule unbound on those structures, which acts as a false barrier to its landing, so its kinetics means little for bulky precursors.", "network": "The steps were listed by rule: the loss of each ligand, the scissions of small fragments, chosen transfers of H and of ligands, and the ways to volatile products. A step outside that list may be faster. A metal complex or silane that any of our cycles doses is taken only in the pose in which it lands, even where a step makes it on the face. Some have a form that is lower by 0.2 to about 2 eV, so such a step can be far too slow. A larger ligand breaks down only by the one or two routes that a rough search with the learned potential PET-MAD found easiest, and takes H in one order. That choice matters: for one Ru precursor, adding other cycles' carbon fragments cut the growth 7 to 600 times, and the precursor's own deposition thousands of times. The co-reactant by itself runs on all this cycle's steps, which depend on the precursor's ligands, so its own deposit, and whether growth counts as self-limited, can differ greatly between cycles on one face.", "rates": "Harmonic transition-state theory, on the adsorbates' own modes less a saddle's lowest, with those under 50 cm⁻¹ raised to that, and ideal gases with their full entropy. There's no tunnelling, and equivalent paths count once. Diffusion and a molecule's landing in its adsorbed state are assumed to have no barrier. An atom joins or leaves a solid, with no barrier, as a bare adatom. On a flat face a lone one usually lies well above the solid, so the last ligand may leave more easily at a real step or island. A metal atom can also do so with one of the face's O, as at a kink, and in a further run with one halogen. Either can give etching, which may or may not be real. Where DFT's layers of a compound film's own elements, or of Al or Zn, gather into islands, atoms also pass straight between those and the solids, which can speed etching as well as growth, though a step's values are a lone adatom's. Other atoms first have to leave theirs.", "simulation": "Our own mean-field rate equations, with 15 sites a nm² and nothing fitted to measurements, ran from the clean face for up to 100 cycles. Residues can go on building up for thousands, so even a growth that isn't marked as still changing may later fall, or stop. By-products never return, one with a metal, Si or B but no C or H leaves no faster than its vapour pressure in that functional allows (where it isn't also a reactant, and the calculated solids and 100 Pa of O2 can make it up; RPBE's is often many powers of ten above the others', and can give false etching), and the face keeps its structure. In a cycle, residues stay on top and block the face, and a solid that their chemical potentials favour is only noted. The precursor was also run by itself, on the steps that all its cycles on this face share, and once more with its metal's carbides, nitrides, oxides and phosphides free to grow and one atomic layer of the film within reach. Any carbon of its own can also become graphite, with no barrier, in a third such run, and in no other. In those three its own O, and its N except on a nitride, are crowded as its other fragments are. No other solid has a surface of its own, so the model can miss the growth of an oxide that ends a real window. The cycles ended sooner only where they repeated exactly, or were very slow to integrate. Any others are marked as still changing if their deposit varied by over 5% plus 0.005 atoms a nm² in the last 30, unless they swing. A swing's mean can depend on the time steps. The metal and each calculated compound of the film's two elements can grow, with no barrier to nucleation or to mixing, though a bare metal atom reaches a compound only through its pure solid, and one atomic layer of the earlier film can react in each cycle, or in the whole of a reactant's run by itself. Many windows rest on that depth. Bare foreign adatoms that are under 1e-20 a site name no solid, unless the face also holds islands of them, or bare carbon chains.", "crowding": "A fragment's binding weakens as in DFT's layers of it, or of one with the same two or more atoms other than H, and steeply beyond the densest, which a small cell can make too sharp for a large ligand. Any other, and NH3, is raised by the layer's spreading pressure times its van der Waals footprint, and if it's volatile by at most its binding. Any attraction in DFT's layers is left out, unless single atoms gather into islands. A gas with a calculated vapour pressure counts as volatile above 1e-4 Pa, a sharp switch that can itself start or stop the growth. Only this cycle's own layers lend their curves, so another cycle on this face may crowd the same fragment differently. A molecule that may lie on top of the layer takes almost no room, so one that evaporates slowly can pile up past a layer. A metal complex's saddle is raised as its reactants are, and any other by the mean of its two sides. There are no hydrogen bonds between unlike species, so NH3 and H2O are hindered too much. In 5678 of our rev-vdW-DF2 calculations of a fragment or a saddle in a layer of another, made after this rule was chosen, the mean rise was 0.52 eV, and 0.80 eV by this rule, whose mean error was 0.50 eV (77% of the rises' mean size). 40% of those layers were of O, CO, Cl or F, and 75% on pure metals. A full layer can jam, since a step's products need their whole size in it, which can give a false lack of growth. Growth can be very sensitive to those sizes: making one residue 7% smaller cut one cycle's a hundredfold, and giving fragments that differ only in H their own sizes, in place of one, moved some onsets by over 200 K, in several functionals alike. The model also assumes that H crowds only H, that bare metal atoms crowd only each other, that a co-reactant's own O, N, halogen, Si, B, Al or Zn species crowd only each other (but for O beside a halide or oxide precursor), and that all the rest crowd each other. In DFT's layers those groups do crowd each other. The assumption stands in for a real layer's defects and for reactions on top of it, so the groups' amounts can add up to more than a real face holds. One further run has a single group. Where a layer was calculated in two cells, and its lone fragment binds more strongly in the wider one than in the narrower, that gain is left out, as is any smaller repulsion."}, "checks_against_measurements": ["This model missed our pass mark against published processes (70% of each outcome right, and temperatures within 50 K, better than guessing their median and 75% in order). So did an earlier version, whose cases guided its changes. It ran at its own doses, on flat faces, and is fitted to no case, but wasn't built blind to any. Growth counted, self-limited or not, at any temperature that the paper tried, unless one foreign solid stayed favoured. The figures are rev-vdW-DF2's. Its new cases are too few for a pass. Of 6 processes that grew the metal, it grew it in 3, but all of those are just old cases with one more dose. In 6 that grew an oxide or a nitride, it grew no metal, but nothing else either. For 7 precursors, its temperatures of decomposition were a mean 219 K from the published ones (42% of the absolute temperature; +162 K with its sign), or 120 K (23%; +40 K) if their carbon can become graphite, against 85 K for guessing their median. Many of the published ones are only upper bounds, and one is disputed. On the old cases, which are no test of the changes, it grew the metal in 19 of the 24 that did (RPBE in 4, and rev-vdW-DF2 in 2 if every adsorbate crowds every other), and wrongly in 3 of the 11 that didn't. It was off by 78 K (16%; +58 K) in 18 lowest reported temperatures of growth, against 47 K for guessing, and by 267 K (50%; +255 K) in 8 of decomposition, or 126 K (24%; +37 K) with graphite, against 86 K. Temperatures outside 50 to 650 °C count as those ends, and without graphite 9 of the 15 precursors didn't decompose below 650 °C. Most of the processes that grew the metal burn the ligands of Ru, Rh or Ir, and none confirms the model's growth from a chloride, or of a silicide or an aluminide.", "Against the tabulated enthalpies of 26 whole reactions of 12 precursors (halides, carbonyls and RuO₄), for each molecule of precursor, the mean absolute error was 1.57 eV (47% of the mean size) in rev-vdW-DF2, 1.59 (47%) in r²SCAN+rVV10, 1.94 (57%) in optB88-vdW and 1.76 (52%) in RPBE. Every one was too far uphill in every method, so the methods' spread doesn't show this error. VASP repeated three of them in all but RPBE, and was a further 0.05 to 0.36 eV uphill (2% to 13% of the error). In rev-vdW-DF2, 93 differences between them of over 0.3 eV (5.1 on average) were 15% off, and 95% had the right sign. So rev-vdW-DF2 missed our pass mark (0.5 eV and 15%). For 3 that burn two precursors' ligands, the mean absolute error was 5.53 eV (8.9% of the mean size) in rev-vdW-DF2, 4.46 (7.1%) in r²SCAN+rVV10, 5.67 (9.1%) in optB88-vdW and 4.88 (7.8%) in RPBE. So rev-vdW-DF2 missed our pass mark (the same).", "Against 15 barriers of small molecules on Ru, Rh, Ir and NiAl, derived from measurements (three are those of functionals that match molecular beams, one of them RPBE), the mean absolute error was 0.41 eV (46% of the mean size) in rev-vdW-DF2, 0.50 (55%) in r²SCAN+rVV10, 0.35 (39%) in optB88-vdW and 0.16 (18%) in RPBE. On average rev-vdW-DF2 put the 7 from the gas 0.56 eV (77%) too low, the 5 splittings on the surface 0.29 eV (31%) too low and the 3 recombinations 0.28 eV (22%) too high. In rev-vdW-DF2, 29 differences between them of over 0.2 eV (0.87 on average) were 58% off, and 86% had the right sign. So rev-vdW-DF2 missed our pass mark (0.2 eV and 25%, with differences under 50% off and 85% right in sign). RPBE met it. Trends between faces are barely tested. No measured case had a halogen, a precursor or a large ligand, or was on Mo or a silicide.", "Against 9 binding energies of H, O and small molecules on Ru, Rh and Ir, derived from measurements, the mean absolute error was 0.33 eV (29% of the mean size) in rev-vdW-DF2, 0.49 (43%) in r²SCAN+rVV10, 0.33 (29%) in optB88-vdW and 0.29 (25%) in RPBE. In rev-vdW-DF2, all of them were too strong. RPBE's error is mostly that of NH₃ and two alkanes, which it binds too weakly or not at all. In rev-vdW-DF2, 7 differences between them of over 0.2 eV (0.61 on average) were 25% off, and 100% had the right sign. So rev-vdW-DF2 missed our pass mark (0.2 eV and 25%, with differences under 50% off and 85% right in sign). Trends between faces are barely tested. No measured case had a halogen, a precursor or a large ligand, or was on Mo or a compound."], "this_network": {"fragments": 66, "steps": {"with a saddle": 83, "with no saddle on their lowest proposed path": 1, "with an estimated top": 3}, "layers": 10}, "how_steps_are_given": "Each functional's list is the reaction energy and the barrier (electronic, in eV), and log10 of the rate constant per second at 200, 300 and 400 °C. All are for the bare face, and count from reactants that lie apart, so crowding changes them. A rate is the constant times each reactant's coverage, and a landing's is for one site at its dose's pressure. The bonds and the prefactor are rev-vdW-DF2's, and the prefactor goes with the electronic barrier at 300 °C. The lists of fastest steps rank only scissions, chosen transfers and desorption, and not additions or most other reverse steps, which may be faster.", "cycle": {"simulation": "rev-vdW-DF2's at 400 °C", "outcome": "no growth of Al3Sc, with solid C favoured", "route": "A closed route for one unit of film, which doesn't run at any useful rate. It's pieced together from the commonest steps in any of that simulation's cycles, with a preference for taking up a co-reactant and for ordinary by-products.", "net": {"reaction": "Sc(MeCp)3(g) + 3 Al(CH3CH(CH2)CH3)3(g) → Al3Sc(s) + 3 cyclo[C(CH2)CHCHCHCH](g) + 9 CH3C(CH2)CH3(g) + 6 H2(g)", "electronic energy, and free energy at 200, 300 and 400 °C with each gas at 1 bar, in eV": {"rev-vdW-DF2": [11.64, 0.11, -1.92, -3.95], "r²SCAN+rVV10": [13.11, 1.58, -0.44, -2.47], "optB88-vdW": [12.05, 0.52, -1.5, -3.54], "RPBE": [8.45, -3.08, -5.1, -7.13]}, "agreement": "The functionals agree on the sign at 300 °C, where they differ by up to 4.66 eV, or 208% of its mean size.", "by_other_methods": {"about": "Enthalpy at 298 K, partly from measurement. The gases and the solid's free atoms are in each method, in Gaussians, with rev-vdW-DF2's vibrations. The atoms condense by their elements' measured enthalpies of sublimation (CRC Handbook, 2000), and a compound forms from its elements in rev-vdW-DF2. It has no spin–orbit coupling, whose lowering of a heavy atom would put deposition further downhill. No rate or simulation uses it. Against the tabulated enthalpies of 12 reductions of gaseous halides and oxides by H₂, the mean absolute error was 0.46 eV (20% of the mean size) in ωB97M-V, 0.55 (23%) in ωB97M(2) and 0.35 (15%) in CCSD(T). So ωB97M-V missed our pass mark (0.5 eV and 15%). On the 26 reactions by which the slabs' methods were checked, the mean absolute error was 0.72 eV (21% of the mean size) in ωB97M-V, 0.85 (25%) in ωB97M(2) and 0.32 (9.4%) in CCSD(T). On the 3 that burn ligands, the mean absolute error was 1.68 eV (2.7% of the mean size) in ωB97M-V, 1.68 (2.7%) in ωB97M(2) and 0.32 (2.1%) in CCSD(T) (on the 1 that gave a value). No scored case had Rh or Ir.", "enthalpy_at_25_°C_eV": {"CCSD(T)": 11.04, "ωB97M-V": 11.63, "ωB97M(2)": 11.63}}}, "doses": [{"dose": "Sc(MeCp)3", "sum": "Sc(MeCp)3(g) + 3 Al* → Al3Sc(s) + 3 cyclo[C(CH2)CHCHCHCH](g) + 3/2 H2(g)", "steps": [{"step": "Sc(MeCp)3(g) → Sc(MeCp)3*", "rev-vdW-DF2": [-1.63, 0.0, 3.7, 3.6, 3.6], "r²SCAN+rVV10": [-1.64, 0.0, 3.7, 3.6, 3.6], "optB88-vdW": [-1.71, 0.0, 3.7, 3.6, 3.6], "RPBE": [-0.14, 0.0, -1.6, -1.6, -1.7]}, {"step": "Sc(MeCp)3* → Sc(MeCp)2* + (MeCp)*", "note": "Its top isn't a converged saddle, but is held where a learned potential's was.", "rev-vdW-DF2": [-0.78, 4.6, 6.0, 7.0], "r²SCAN+rVV10": [-0.76, 0.86, 3.9, 5.4, 6.4], "optB88-vdW": [-0.67, 0.84, 4.1, 5.6, 6.6], "RPBE": [-0.15, 1.33, -1.2, 1.2, 2.9], "log10_prefactor": 12.9}, {"step": "Sc(MeCp)2* → Sc(MeCp)* + (MeCp)*", "note": "Its top is the highest of several saddles.", "rev-vdW-DF2": [-0.1, 0.54, 7.4, 8.4, 9.2], "r²SCAN+rVV10": [-0.1, 0.64, 6.4, 7.6, 8.4], "optB88-vdW": [-0.07, 0.54, 7.5, 8.5, 9.2], "RPBE": [-0.3, 0.35, 9.4, 10.1, 10.6], "bonds_at_the_saddle": "Sc–C 4.23 Å", "log10_prefactor": 13.2}, {"step": "Sc(MeCp)* → Sc(cyclo[C(CH2)CHCHCHCH])* + H*", "rev-vdW-DF2": [0.21, 1.0, 3.6, 5.2, 6.4], "r²SCAN+rVV10": [0.19, 1.09, 2.7, 4.5, 5.7], "optB88-vdW": [0.23, 1.03, 3.3, 4.9, 6.1], "RPBE": [0.54, 1.14, 2.1, 4.0, 5.3], "bonds_at_the_saddle": "C–H 1.75 Å", "log10_prefactor": 14.0}, {"step": "Sc(cyclo[C(CH2)CHCHCHCH])* → Sc* + cyclo[C(CH2)CHCHCHCH]*", "note": "Its top is the highest of several saddles.", "rev-vdW-DF2": [1.16, 1.93, -7.4, -3.8, -1.3], "r²SCAN+rVV10": [1.39, 2.31, -11.5, -7.2, -4.2], "optB88-vdW": [1.19, 1.94, -7.6, -4.0, -1.4], "RPBE": [1.44, 2.21, -10.5, -6.3, -3.4], "bonds_at_the_saddle": "Sc–C 4.13 Å", "log10_prefactor": 13.1}, {"step": "(MeCp)* → cyclo[C(CH2)CHCHCHCH]* + H*", "times": "2", "rev-vdW-DF2": [0.07, 1.32, 0.5, 2.6, 4.2], "r²SCAN+rVV10": [0.02, 1.33, 0.4, 2.5, 4.1], "optB88-vdW": [0.08, 1.35, 0.2, 2.4, 3.9], "RPBE": [0.29, 1.45, -1.0, 1.4, 3.2], "bonds_at_the_saddle": "C–H 1.65 Å", "log10_prefactor": 14.2}, {"step": "cyclo[C(CH2)CHCHCHCH]* → cyclo[C(CH2)CHCHCHCH](g)", "times": "3", "rev-vdW-DF2": [2.49, 2.49, -7.9, -3.4, -0.3], "r²SCAN+rVV10": [2.62, 2.62, -9.3, -4.6, -1.3], "optB88-vdW": [2.45, 2.45, -7.4, -3.0, 0.0], "RPBE": [1.2, 1.2, 5.8, 7.9, 9.3], "log10_prefactor": 18.5}, {"step": "2 H* → H2*", "times": "3/2", "note": "Its top is the highest of several saddles.", "rev-vdW-DF2": [0.59, 1.05, 2.3, 4.3, 5.6], "r²SCAN+rVV10": [0.71, 1.14, 1.3, 3.5, 4.9], "optB88-vdW": [0.6, 1.1, 1.8, 3.8, 5.2], "RPBE": [0.52, 1.03, 2.5, 4.4, 5.8], "bonds_at_the_saddle": "H–H 1.01 Å", "log10_prefactor": 13.5}, {"step": "H2* → H2(g)", "times": "3/2", "rev-vdW-DF2": [0.28, 0.28, 11.8, 12.1, 12.3], "r²SCAN+rVV10": [0.3, 0.3, 11.5, 11.9, 12.2], "optB88-vdW": [0.27, 0.27, 11.9, 12.2, 12.4], "RPBE": [0.09, 0.09, 13.0, 13.1, 13.1], "log10_prefactor": 14.6}, {"step": "Sc* → Sc(s)", "reaction_energy_eV": {"rev-vdW-DF2": -0.43, "r²SCAN+rVV10": -0.4, "optB88-vdW": -0.45, "RPBE": -0.41}}, {"step": "1/3 Sc(s) + Al* → 1/3 Al3Sc(s)", "times": "3", "reaction_energy_eV": {"rev-vdW-DF2": -0.69, "r²SCAN+rVV10": -0.7, "optB88-vdW": -0.63, "RPBE": -0.69}}]}, {"dose": "Al(CH3CH(CH2)CH3)3", "sum": "3 Al(CH3CH(CH2)CH3)3(g) → 3 Al* + 9 CH3C(CH2)CH3(g) + 9/2 H2(g)", "steps": [{"step": "Al(CH3CH(CH2)CH3)3(g) → Al(CH3CH(CH2)CH3)3*", "times": "3", "rev-vdW-DF2": [-1.57, 0.0, 4.8, 4.7, 4.7], "r²SCAN+rVV10": [-1.59, 0.0, 4.8, 4.7, 4.7], "optB88-vdW": [-1.68, 0.0, 4.8, 4.7, 4.7], "RPBE": [0.37, 0.37, -5.5, -4.7, -4.1]}, {"step": "Al(CH3CH(CH2)CH3)3* → Al(CH3CH(CH2)CH3)2* + CH3CH(CH2)CH3*", "times": "3", "rev-vdW-DF2": [-0.43, 0.26, 8.9, 9.4, 9.7], "r²SCAN+rVV10": [-0.48, 0.24, 9.1, 9.5, 9.8], "optB88-vdW": [-0.35, 0.3, 8.5, 9.0, 9.4], "RPBE": [-0.51, 0.31, 8.3, 8.9, 9.3], "bonds_at_the_saddle": "Al–C 2.71 Å", "log10_prefactor": 11.6}, {"step": "Al(CH3CH(CH2)CH3)2* → Al(CH3CH(CH2)CH3)* + CH3CH(CH2)CH3*", "times": "3", "rev-vdW-DF2": [0.1, 0.84, 4.5, 6.0, 7.0], "r²SCAN+rVV10": [0.0, 0.83, 4.5, 6.0, 7.1], "optB88-vdW": [0.16, 0.83, 4.6, 6.1, 7.1], "RPBE": [0.14, 0.84, 4.5, 6.0, 7.1], "bonds_at_the_saddle": "Al–C 3.18 Å", "log10_prefactor": 13.3}, {"step": "Al(CH3CH(CH2)CH3)* → Al* + CH3CH(CH2)CH3*", "times": "3", "rev-vdW-DF2": [0.27, 1.19, 0.8, 3.0, 4.5], "r²SCAN+rVV10": [0.3, 1.37, -1.0, 1.4, 3.2], "optB88-vdW": [0.32, 1.19, 0.8, 2.9, 4.5], "RPBE": [0.59, 1.35, -0.8, 1.6, 3.3], "bonds_at_the_saddle": "Al–C 3.03 Å", "log10_prefactor": 13.4}, {"step": "CH3CH(CH2)CH3* → CH3C(CH2)CH3* + H*", "times": "9", "rev-vdW-DF2": [0.19, 0.65, 7.8, 8.8, 9.5], "r²SCAN+rVV10": [0.21, 0.73, 7.0, 8.1, 8.9], "optB88-vdW": [0.13, 0.65, 7.8, 8.8, 9.5], "RPBE": [0.06, 0.7, 7.3, 8.4, 9.1], "bonds_at_the_saddle": "C–H 1.53 Å", "log10_prefactor": 14.5}, {"step": "CH3C(CH2)CH3* → CH3C(CH2)CH3(g)", "times": "9", "rev-vdW-DF2": [0.63, 0.63, 9.8, 10.8, 11.5], "r²SCAN+rVV10": [0.67, 0.67, 9.4, 10.5, 11.2], "optB88-vdW": [0.69, 0.69, 9.2, 10.3, 11.1], "RPBE": [-0.06, 0.0, 13.0, 13.1, 13.1], "log10_prefactor": 16.4}, {"step": "2 H* → H2*", "times": "9/2", "values": "as above"}, {"step": "H2* → H2(g)", "times": "9/2", "values": "as above"}]}]}, "competing_reactions": {"fastest_steps_of_each_reactant_and_ligand": {"Sc(MeCp)3*": [{"step": "Sc(MeCp)3* → Sc(MeCp)2* + (MeCp)*", "values": "as above"}, {"step": "Sc(MeCp)3* → Sc(MeCp)3(g)", "rev-vdW-DF2": [1.63, 1.63, 2.3, 5.2, 7.2], "r²SCAN+rVV10": [1.64, 1.64, 2.2, 5.1, 7.1], "optB88-vdW": [1.71, 1.71, 1.5, 4.5, 6.7], "RPBE": [0.14, 0.14, 13.0, 13.1, 13.1], "log10_prefactor": 19.5}, {"step": "Sc(MeCp)3* → Sc(cyclo[C(CH2)CHCHCHCH])(MeCp)2* + H*", "rev-vdW-DF2": [-0.34, 1.21, 2.1, 4.1, 5.5], "r²SCAN+rVV10": [-0.32, 1.26, 1.5, 3.6, 5.0], "optB88-vdW": [-0.29, 1.23, 1.9, 3.9, 5.3], "RPBE": [0.68, 1.27, 1.4, 3.5, 5.0], "bonds_at_the_saddle": "C–H 1.68 Å", "log10_prefactor": 14.7}], "Al(CH3CH(CH2)CH3)3*": [{"step": "Al(CH3CH(CH2)CH3)3* → Al(CH3CH(CH2)CH3)2* + CH3CH(CH2)CH3*", "values": "as above"}, {"step": "Al(CH3CH(CH2)CH3)3* → Al(CH3CH(CH2)CH3)3(g)", "rev-vdW-DF2": [1.57, 1.57, 2.6, 5.4, 7.4], "r²SCAN+rVV10": [1.59, 1.59, 2.4, 5.2, 7.2], "optB88-vdW": [1.68, 1.68, 1.4, 4.4, 6.5], "RPBE": [-0.37, 0.0, 13.0, 13.1, 13.1], "log10_prefactor": 19.2}], "(MeCp)*": [{"step": "(MeCp)* → cyclo[C(CH2)CHCHCHCH]* + H*", "values": "as above"}], "CH3CH(CH2)CH3*": [{"step": "CH3CH(CH2)CH3* → CH3C(CH2)CH3* + H*", "values": "as above"}]}, "the_precursor_alone": {"about": "One dose and purge of the precursor on the clean face at 400 °C, in rev-vdW-DF2's simulation.", "gases_given_off_less_taken_up_per_nm2": {"H2(g)": 5.8, "Sc(MeCp)3(g)": -0.82, "cyclo[C(CH2)CHCHCHCH](g)": 0.33}, "left_on_each_nm2": {"C2*": 3.8, "C*": 1.7, "Sc(cyclo[C(CH2)CHCHCHCH])*": 0.57, "Al*": 0.16}, "one_of_its_routes": "Sc(MeCp)3(g) → Sc(cyclo[C(CH2)CHCHCHCH])* + 2 cyclo[C(CH2)CHCHCHCH](g) + 3/2 H2(g)", "steps": [{"step": "Sc(MeCp)3(g) → Sc(MeCp)3*", "values": "as above"}, {"step": "Sc(MeCp)3* → Sc(MeCp)2* + (MeCp)*", "values": "as above"}, {"step": "Sc(MeCp)2* → Sc(MeCp)* + (MeCp)*", "values": "as above"}, {"step": "Sc(MeCp)* → Sc(cyclo[C(CH2)CHCHCHCH])* + H*", "values": "as above"}, {"step": "(MeCp)* → cyclo[C(CH2)CHCHCHCH]* + H*", "times": "2", "values": "as above"}, {"step": "cyclo[C(CH2)CHCHCHCH]* → cyclo[C(CH2)CHCHCHCH](g)", "times": "2", "values": "as above"}, {"step": "2 H* → H2*", "times": "3/2", "values": "as above"}, {"step": "H2* → H2(g)", "times": "3/2", "values": "as above"}]}, "by_thermodynamics": {"about": "Each reactant's most favourable overall reaction by itself or with the film, whatever its rate, among the calculated solids and this network's gases, by rev-vdW-DF2's free energy at 300 °C.", "Sc(MeCp)3": {"reaction": "8 Al3Sc(s) + Sc(MeCp)3(g) → 6 Al4C3(s) + 9 ScH2(s) + 3/2 H2(g)", "electronic energy, and free energy at 200, 300 and 400 °C with each gas at 1 bar, in eV": {"rev-vdW-DF2": [-10.09, -10.74, -10.38, -10.03], "r²SCAN+rVV10": [-12.29, -12.94, -12.57, -12.22], "optB88-vdW": [-13.68, -14.34, -13.97, -13.62], "RPBE": [-1.08, -1.73, -1.36, -1.01]}, "agreement": "The functionals agree on the sign at 300 °C, where they differ by up to 12.61 eV, or 132% of its mean size."}, "Al(CH3CH(CH2)CH3)3": {"reaction": "5 Al3Sc(s) + Al(CH3CH(CH2)CH3)3(g) → 4 Al4C3(s) + 5 ScH2(s) + 17/2 H2(g)", "electronic energy, and free energy at 200, 300 and 400 °C with each gas at 1 bar, in eV": {"rev-vdW-DF2": [-2.2, -8.11, -8.73, -9.39], "r²SCAN+rVV10": [-3.0, -8.91, -9.53, -10.18], "optB88-vdW": [-4.45, -10.36, -10.99, -11.64], "RPBE": [3.6, -2.31, -2.93, -3.59]}, "agreement": "The functionals agree on the sign at 300 °C, where they differ by up to 8.06 eV, or 100% of its mean size."}}, "decomposition_in_the_gas": {"method": "Single points in Gaussian bases in our DFT code, on PBE0-D3(BJ) structures, for the single steps that a search with the learned potential OrbMol-v2 found likeliest. Saddles have transition-state theory's rates, and bonds that break without one a ceiling, from rejoining at every collision. The rates are for 10 Pa of the vapour in 100 Pa of N2, and are forward ones alone, so less is lost where the products rejoin. Surfaces, chains and routes of several steps aren't counted, and can be far faster. Against 5 measured rates of silanes' and aluminium alkyls' eliminations at high pressure, the rates were off by a mean factor of 18.1 in ωB97M-V, 19.8 in PBE0-D3(BJ) and 86.0 in r²SCAN-D4. As free-energy barriers, in ωB97M-V, 8 differences between them of over 0.2 eV (0.68 on average) were 29% off, and 100% had the right sign. So ωB97M-V missed our pass mark (tenfold, with differences under 50% off and 85% right in sign). No transition metal's rate was checked, nor the slowing at low pressure. These rates aren't in the simulation.", "Sc(MeCp)3": {"fastest_at_400_°C": "Sc(MeCp)3 → Sc(MeCp)2 + MeCp", "doubts": ["The total lacks Sc(MeCp)3 → ScH(MeCp)2 + cyclo[C(CH2)CHCHCHCH], which has no rate but may be faster."], "log10 of a ceiling on the calculated channels' forward rate per second at 200, 300 and 400 °C": {"ωB97M-V": [-8.9, -5.0, -1.7], "PBE0-D3(BJ)": [-5.7, -2.4, -0.1], "r²SCAN-D4": [-4.4, -1.4, 0.8], "ωB97M(2)": [-8.0, -4.4, -1.8], "CCSD(T)": [-7.2, -3.8, -1.3]}}, "Al(CH3CH(CH2)CH3)3": {"fastest_at_400_°C": "Al(CH3CH(CH2)CH3)3 → AlH(CH3CH(CH2)CH3)2 + CH3C(CH2)CH3", "doubts": ["Some of these results are doubtful; see the notes after them."], "log10 of the calculated channels' forward rate per second at 200, 300 and 400 °C": {"ωB97M-V": [1.4, 3.6, 5.1], "PBE0-D3(BJ)": [2.2, 4.3, 5.7], "r²SCAN-D4": [3.6, 5.4, 6.4], "ωB97M(2)": [1.1, 3.3, 4.9], "CCSD(T)": [1.1, 3.3, 4.9]}, "notes_on_the_results": {"doubts": ["This molecule is one of the check's. At 140 °C and high pressure, ωB97M-V's rate for single molecules is 280 times too fast."]}}}}, "simulated_growth": {"about": "Simulated every 25 °C. Growth is the metal's atoms a nm² in the last cycle, and counts from 0.15. It's unlimited, as in chemical vapour deposition, if it's over 30 or if a dose of the precursor by itself still deposits over a quarter as much after 200 to 1,900 s of it, on the shared steps, which lack any traps or routes that this cycle's add. That deposit may then still be changing, by tenfold or more. What one reactant deposits otherwise is named at about that share, and etching is a net loss of the metal. Such rates assume an endless supply of gas. Self-limited growth needn't be saturated, since the cycle may clear the residues that stop a reactant by itself. A window is where growth is self-limited, the metal's share of the deposit is within 9 at.% of the film's, the precursor doesn't go on depositing with its residues, and no foreign solid is named. One is named only if it's favoured at the end of every dose (in unlimited growth, of the precursor's), among the elements and the incomplete set of compounds, nearly all binary, that were calculated. The face also has to hold over one atom a nm² of each of its foreign elements, even if only in whole ligands, so a solid may be favoured within a window too. Of several, the one that gains most for each of its atoms is named, though another may be more stable. Where the cycles swing, and no solid passes that test in all of them, one that passes it in over half of them is named. All four functionals put every checked deposition from a halide, a carbonyl or RuO4 too far uphill, by about half of its enthalpy's mean size, so a lack of growth, or etching, may be false even where they agree.", "doubt": "Any metal from the precursor by itself grows at this compound face's rates, though it would soon cover the face, so such growth may be false. As the precursor lands, a ligand already lets go of much of its hold on the metal, so its binding includes that, and its first barriers aren't those of the whole molecule. Whether a search finds such a form is partly chance, and can make similar precursors' binding differ by over 2 eV. The precursor's carbon has no sink in the model's main runs, so any that stays shuts the face, and limits the growth by assumption. A lack of deposition by the precursor alone, or a window's upper end, is therefore no sign that it's stable. In the other limit, if its carbon can also become graphite with no barrier, which may be too easy, the precursor alone first goes on depositing at 375 °C in rev-vdW-DF2. Only bare C atoms and chains become graphite, so any other fragments can jam the face, and delay that by over 100 K.", "rev-vdW-DF2": {"outcomes": {"50 °C": "no growth of Al3Sc", "75 °C": "no growth of Al3Sc, with solid Al4C3 favoured", "100 °C": "no growth of Al3Sc, with solid Al4C3 favoured; the co-reactant by itself, from the clean face, goes on depositing its own metal", "125 to 150 °C": "the cycles deposit an excess of the co-reactant's metal, with solid Al4C3 favoured; the co-reactant by itself, from the clean face, goes on depositing its own metal", "175 to 225 °C": "the cycles deposit an excess of the co-reactant's metal, with solid C favoured; the co-reactant by itself, from the clean face, goes on depositing its own metal", "250 °C": "no growth of Al3Sc, with solid C favoured; the co-reactant by itself, from the clean face, goes on depositing its own metal", "275 to 300 °C": "the cycles deposit an excess of the co-reactant's metal, with solid C favoured; the co-reactant by itself, from the clean face, goes on depositing its own metal", "325 °C": "the cycles deposit an excess of the co-reactant's metal, with solid C favoured", "350 to 625 °C": "no growth of Al3Sc, with solid C favoured", "650 °C": "the cycles deposit an excess of the co-reactant's metal, with solid C favoured; the co-reactant by itself, from the clean face, goes on depositing its own metal"}, "°C": [100, 150, 200, 250, 300, 350, 400], "Sc in a cycle": [0, 0, 0, 0, 0, 0, 0], "Al in a cycle": [0.24, 10, 210, 0, 1900, 0.12, 0], "Sc from the precursor alone, with no sink for its carbon": [0, 0, 0, 0, 0, 0.012, 0.015], "Sc from the precursor alone, if its residues can form solids, and its carbon graphite, with no barrier": [0, 0, 0, 0, 0, 0.064, 0.83], "atoms from Al(CH3CH(CH2)CH3)3 alone, in one dose after a long exposure of the clean face": [0.16, 9.5, 210, 2000, 8400, 0.018, 0], "still_changing_in_the_last_cycle": "225 and 350 to 375 °C", "where_the_layer_swings_from_cycle_to_cycle_so_that_the_last_ones'_mean_is_given": "275 to 325 °C", "C left in broken ligands by its first dose": [1.8, 11, 13, 16, 17, 16, 13], "at_400_°C_where_the_cycles_give_no_growth": {"left_on_each_nm2": {"Al*": 14, "C2*": 4.8, "Al(CH3CH(CH2)CH3)*": 2.2, "CCHCHCC*": 1.3}}}, "r²SCAN+rVV10": {"outcomes": {"50 to 75 °C": "no growth of Al3Sc", "100 to 150 °C": "no growth of Al3Sc, with solid Al4C3 favoured", "175 to 450 °C": "the cycles deposit an excess of the co-reactant's metal, with solid C favoured; the co-reactant by itself, from the clean face, goes on depositing its own metal", "475 °C": "no growth of Al3Sc, with solid C favoured; the co-reactant by itself, from the clean face, goes on depositing its own metal", "500 to 600 °C": "no growth of Al3Sc, with solid C favoured", "625 to 650 °C": "the cycles deposit an excess of the co-reactant's metal, with solid C favoured; the co-reactant by itself, from the clean face, goes on depositing its own metal"}, "°C": [100, 150, 200, 250, 300, 350, 400], "Sc in a cycle": [0, 0, 0, 0, 0, 0, 0], "Al in a cycle": [0, 0.14, 5.0, 65, 18, 2.8, 1900], "Sc from the precursor alone, with no sink for its carbon": [0, 0, 0, 0, 0, 0, 0], "Sc from the precursor alone, if its residues can form solids, and its carbon graphite, with no barrier": [0, 0, 0, 0, 0, 0, 0], "atoms from Al(CH3CH(CH2)CH3)3 alone, in one dose after a long exposure of the clean face": [0, 0.098, 4.1, 66, 470, 3000, 5100], "still_changing_in_the_last_cycle": "150 and 350 °C", "where_the_layer_swings_from_cycle_to_cycle_so_that_the_last_ones'_mean_is_given": "300 to 325 and 375 to 450 °C", "C left in broken ligands by its first dose": [1.2, 5.5, 12, 15, 17, 16, 13], "at_150_°C_where_the_cycles_give_no_growth": {"left_on_each_nm2": {"Al*": 14, "Al(CH3CH(CH2)CH3)*": 3.0, "Sc(cyclo[C(CH2)CHCHCHCH])(MeCp)*": 1.1, "cyclo[CCCHCHCH]*": 0.82}}}, "optB88-vdW": {"outcomes": {"50 °C": "no growth of Al3Sc, with solid ScH2 favoured", "75 °C": "no growth of Al3Sc, with solid Al4C3 favoured", "100 °C": "no growth of Al3Sc, with solid Al4C3 favoured; the co-reactant by itself, from the clean face, goes on depositing its own metal", "125 to 175 °C": "the cycles deposit an excess of the co-reactant's metal, with solid Al4C3 favoured; the co-reactant by itself, from the clean face, goes on depositing its own metal", "200 to 225 °C": "the cycles deposit an excess of the co-reactant's metal, with solid C favoured; the co-reactant by itself, from the clean face, goes on depositing its own metal", "250 °C": "the cycles deposit an excess of the co-reactant's metal, with solid C favoured", "275 to 300 °C": "no growth of Al3Sc, with solid C favoured", "325 °C": "the cycles deposit an excess of the co-reactant's metal, with solid C favoured", "350 to 400 °C": "no growth of Al3Sc, with solid C favoured", "425 to 500 °C": "no growth of Al3Sc, with solid C favoured; the precursor by itself deposits more if its residues can form Sc2C3", "525 to 550 °C": "the equations couldn't be integrated", "575 to 650 °C": "the cycles deposit an excess of the co-reactant's metal, with solid C favoured; the co-reactant by itself, from the clean face, goes on depositing its own metal; the precursor by itself deposits more if its residues can form Sc2C3"}, "°C": [100, 150, 200, 250, 300, 350, 400], "Sc in a cycle": [0, 0, 0, 0, 0, 0, 0], "Al in a cycle": [0.22, 9.4, 200, 2100, 0.092, 0, 0], "Sc from the precursor alone, with no sink for its carbon": [0, 0, 0, 0, 0, 0.014, 0.023], "the same if its residues can form solids": [0, 0, 0, 0, 0, 0.026, 0.12], "Sc from the precursor alone, if its residues can form solids, and its carbon graphite, with no barrier": [0, 0, 0, 0, 0, 0.046, 0.63], "atoms from Al(CH3CH(CH2)CH3)3 alone, in one dose after a long exposure of the clean face": [0.15, 9.1, 200, 0.045, 0.022, 0, -0.0069], "still_changing_in_the_last_cycle": "250, 300 and 350 °C", "where_the_layer_swings_from_cycle_to_cycle_so_that_the_last_ones'_mean_is_given": "325 °C", "C left in broken ligands by its first dose": [1.7, 9.8, 13, 14, 15, 15, 12], "at_400_°C_where_the_cycles_give_no_growth": {"left_on_each_nm2": {"Al*": 14, "C2*": 6.3, "Al(CH3CH(CH2)CH3)*": 1.7, "Al(CH3CH(CH2)CH3)2*": 0.29}}}, "RPBE": {"outcomes": {"50 to 650 °C": "no growth of Al3Sc"}, "°C": [100, 150, 200, 250, 300, 350, 400], "Sc in a cycle": [0, 0, 0, 0, 0, 0, 0], "Al in a cycle": [0, 0, 0, 0, 0, 0, 0], "Sc from the precursor alone, with no sink for its carbon": [0, 0, 0, 0, 0, 0, 0], "Sc from the precursor alone, if its residues can form solids, and its carbon graphite, with no barrier": [0, 0, 0, 0, 0, 0, 0], "C left in broken ligands by its first dose": [0, 0, 0, 0, 0, 0, 0], "at_400_°C_where_the_cycles_give_no_growth": {"left_on_each_nm2": {"Al*": 0.71}}}, "rev-vdW-DF2, if every adsorbate crowds every other": {"50 to 75 °C": "no growth of Al3Sc", "100 °C": "no growth of Al3Sc, with solid Al4C3 favoured", "125 to 200 °C": "the cycles deposit an excess of the co-reactant's metal, with solid Al4C3 favoured; the co-reactant by itself, from the clean face, goes on depositing its own metal", "225 °C": "the cycles deposit an excess of the co-reactant's metal, with solid C favoured; the co-reactant by itself, from the clean face, goes on depositing its own metal", "250 to 375 °C": "no growth of Al3Sc, with solid C favoured; the co-reactant by itself, from the clean face, goes on depositing its own metal", "400 to 650 °C": "no growth of Al3Sc, with solid C favoured; the co-reactant by itself, from the clean face, goes on depositing its own metal; the precursor by itself deposits more if its residues can form Sc2C3"}}, "one_simulated_cycle": {"about": "Cycle 100 of rev-vdW-DF2's simulation at 400 °C, on each nm². Only the largest amounts are given.", "doses": [{"dose": "Sc(MeCp)3", "gases_given_off_less_taken_up": {}, "left_after_its_purge": {"Al*": 14, "C2*": 4.8, "Al(CH3CH(CH2)CH3)*": 2.2, "CCHCHCC*": 1.3, "C*": 0.23}, "change_in_solids": {}}, {"dose": "Al(CH3CH(CH2)CH3)3", "gases_given_off_less_taken_up": {}, "left_after_its_purge": {"Al*": 14, "C2*": 4.8, "Al(CH3CH(CH2)CH3)*": 2.2, "CCHCHCC*": 1.3, "C*": 0.23}, "change_in_solids": {}}]}, "simulated_window_up_to_400_°C": {"rev-vdW-DF2": "none", "r²SCAN+rVV10": "none", "optB88-vdW": "none", "RPBE": "none", "agreement": "No functional has one.", "rev-vdW-DF2, if every adsorbate crowds every other": "none"}}